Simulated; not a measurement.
{"formula": "PtSi", "space_group": "Pnma", "property": "relaxed structure and ground state", "method": {"name": "rev-vdW-DF2", "program": "VASP 6.6.1", "in_general": "The crystal is relaxed with density functional theory in VASP, a plane-wave PAW code, using rev-vdW-DF2, a nonlocal van der Waals functional, with spin. DFT starts from a learned potential's guess (PET-MAD or PET-OMat) where that lies near the starting structure, and from the starting structure too where the guess goes far. A few collinear magnetic orders are tried wherever a moment survives, and the relaxation keeps the starting symmetry unless such an order lowers it. All this is at 0 K, for perfectly ordered crystals, without zero-point energy, spin–orbit coupling or a Hubbard U. VASP gives the energies, forces and stresses, and our own optimiser moves the atoms and the cell, with the stress corrected for the finite cutoff."}, "values": {"volume_Å3_per_atom": 15.26, "density_g_per_cm3": 12.14, "formation_energy_eV_per_atom": -0.649, "band_gap_eV": 0.0, "magnetic_order": "none"}, "structure": {"cell": {"a": 5.654, "b": 3.622, "c": 5.963}, "sites": [["Pt", "4c", 0.0051, 0.25, 0.1933], ["Si", "4c", 0.321, 0.25, 0.9162]], "relaxed_in": "rev-vdW-DF2", "starting_structure": "a measured one from the Crystallography Open Database", "before_relaxation": {"space_group": "Pnma", "cell": {"a": 5.577, "b": 3.587, "c": 5.916}, "sites": [["Pt", "4c", 0.0044, 0.25, 0.1922], ["Si", "4c", 0.323, 0.25, 0.917]]}}, "measured": ["Measured at an unlisted temperature: a = 5.577 Å, b = 3.587 Å and c = 5.916 Å (Graeber et al., Acta Crystallographica B 29, 1991, 1973; COD 2106969). The relaxed volume is 3.2% larger. In the measured cell, the relaxed fractional coordinates put every atom within 0.02 Å of its measured place."], "notes_on_the_results": {"notes": ["Relaxed PtSi: space group Pnma, 8 atoms in the primitive cell, 15.26 Å³ per atom, 12.14 g/cm³", "Neighbours: Pt has 6 Si at 2.43 to 2.67 Å and 4 Pt (2 at 2.91 and 2 at 2.93 Å). Si has 6 Pt at 2.43 to 2.67 Å and 2 Si at 2.89 Å.", "Formation energy: −0.649 eV per atom, from fcc Pt (space group Fm-3m) and Si (space group Fd-3m).", "Magnetism: no moments. No lower state came from starting with parallel spins.", "Band gap (rev-vdW-DF2): none, so it is a metal. Its electrons could fill whole bands, but these overlap the next by at least 1.65 eV. The density of states at the Fermi level, averaged over about 0.1 eV, is 0.24 per eV per atom."]}, "run_times": {"this_calculation": ["VASP, rev-vdW-DF2 single point, 4 runs (8 atoms): from 25 s (192 k-points, light settings) to 65 s (400 k-points) on 16 vCPUs (AMD EPYC), summing to 3.1 min.", "The learned potential PET-OMat, finite-difference Hessian to precondition DFT's relaxation, 2 runs (8 atoms): 8 to 9 s each on 4 vCPUs (AMD EPYC).", "VASP, rev-vdW-DF2 relaxation, 2 runs (8 atoms): 3.0 min (160 k-points, 5 steps) and 3.6 min (400 k-points, 4 steps) on 16 vCPUs (AMD EPYC).", "VASP, rev-vdW-DF2 single point with band energies (8 atoms, 400 k-points, bands at 190 k-points): 2.0 min on 16 vCPUs (AMD EPYC).", "Together these used 3.1 vCPU-hours."]}}